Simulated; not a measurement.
{"defect": "a dangling bond on Si, backed by three Si (a centre of the Pb family)", "passivant": "H", "place": "0.8 Å into the Si₀.₇₅Ge₀.₂₅ from interface 2, strained Si₀.₇₅Ge₀.₂₅(110) under SiO₂", "stack": "SiO₂ on strained Si₀.₇₅Ge₀.₂₅(110)", "series": ["one dangling bond's passivants (at H124, a dangling bond on Si, backed by three Si (a centre of the Pb family)) in a stack of SiO₂ on strained Si₀.₇₅Ge₀.₂₅(110), by the passivant", "H on the dangling bonds in a stack of SiO₂ on strained Si₀.₇₅Ge₀.₂₅(110)", "H, at the dangling bond that H124 leaves in a stack of SiO₂ on Si(110), and in stacks of the same bonding, by the channel's share of Ge"], "model": "The clean cell has 231 atoms and is 10.9 × 11.5 Å in the plane. It repeats 19 Å of Si₀.₇₅Ge₀.₂₅ and 12 Å of amorphous SiO₂, with no vacuum. In the plane the Si₀.₇₅Ge₀.₂₅ has r²SCAN's lattice constant of Si (a = 5.444 Å). The alloy has its share of Ge in each plane, at random, but its atoms that bond to the film's anions are all Si, and so are those that bear H. Its band edges are those of a 16-atom cell, which in r²SCAN lay within 0.06 eV (about 10% of the gap) of the mean of six random 64-atom ones. The film is one small, fully bonded network of about 2.3 g/cm³, which stands in for the glass. The channel's atoms with one, two and three bonds to O number 10, 1 and 0 at interface 1, and 10, 0 and 0 at interface 2. The cell has the bonds of a model of SiO₂ on Si(110). That is one of 48 networks that were annealed by switching bonds under a model of springs, with six H atoms on chosen sorts of site. The learned potential PET-MAD relaxed the lowest, and r²SCAN chose among eight for a low energy, a clean gap, a small field in the channel and a usual density. The cell was aged until 47 anneals and pushes with PET-MAD proposed nothing that r²SCAN put 0.01 eV lower. r²SCAN then relaxed its atoms and its period. A real interface has many local structures, and this is only one.", "method": "Plane-wave PAW DFT in our DFT code, with waves that fade out about a cutoff of 510 eV and end at 561, the one k-point (¼, ¼, ¼) and 0.01 eV of Gaussian smearing. The meta-GGA r²SCAN and the screened hybrid HSE06 each relaxed all the atoms, at a fixed lattice. The learned potential PET-MAD, which knows no charge, relaxed 10 starts of the bare defect and 12 with the passivant, and proposed their forms. Rough neutral single points, and then the relaxed states' orbitals, suggested which charges could be stable with the Fermi level between about -1.6 and 2.5 eV on HSE06's scale below. No charge past ±4 was tried, nor past ±2 in a cell that differs from the clean one only by an O atom or an added H. r²SCAN relaxed the likeliest forms, and any that were built by rule, with the charge +1, 0 or −1 when bare and 0 with the passivant. In each charge that the passivated one held, it also relaxed any new form among the lowest two that another learned potential found from those forms and 32 or more distortions. HSE06 relaxed the lowest of them, and further starts. Each charge's lowest state was then solved again with a free spin and a search for lower electronic states. A charge counts only if it stays at the defect, and its periodic images are removed by this study's own solution of Komsa and Pasquarello's model for layered dielectrics. The single points are only of the charges that HSE06 holds. So small a cell can't show a shallow level. A layer's band edges are calculated apart, in the same functional on a k-mesh, and lined up by the potential at its inner atoms. They are the bulk material's, and lack a thin layer's confinement, though a monolayer's are those of the lone sheet. A crystal's have r²SCAN's shift from spin–orbit coupling, which nothing else has, and a glass's lie in the tails of its bands. No energy has vibrations or temperature.", "known_errors": "Against 10 measured activation energies of H₂'s reaction with dangling bonds and of the H's loss, with zero-point terms, HSE06 was 0.35 eV off on average (16% of their size). That missed our marks, but beat predicting no change between like cases. The others' mean misses were: HISS 0.36 eV (17%), r²SCAN 0.39 eV (18%). At the Si and Ge of a channel, its barriers counted from H₂ in the gas were on average 0.33 eV too low (21%), and its energies to free an H atom 0.48 eV too high (18%). Some of the measured barriers count from H₂ dissolved in the oxide, which could move that first error by 0.1 eV (6%) either way. Those are all in Si, SiGe, SiC or SiO₂, and no other material's, passivant's or step's energy was checked. r²SCAN's anharmonic X–H stretches were on average 2.6% from 12 measured ones, some of them on free surfaces. That failed our check, as it did no better between like cases than predicting no change. Against 10 measured levels of dangling bonds at Si and SiC under SiO₂, HSE06 was 0.58 eV off on average (28% of the gap). That failed our check, as it did no better between like cases than predicting no change. On Si its +1/0 levels were on average 0.31 eV too low (28%), and its 0/−1 levels 0.13 eV too high (12%). On SiC those of a C adatom over a second-layer C, which may not be the measured centre, were 2.01 eV too high (62%). Against 46 measured levels of main-group defects in bulk crystals, placed in the middle of such stacks' channels, HSE06 gave a value for 43, and was 0.13 eV off on average (7% of the gap). That missed our marks, but beat predicting no change between like cases. Against 24 measured levels of transition metals placed likewise, HSE06 was 0.18 eV off on average (13% of the gap). That passed our check. Against 9 measured levels in insulators, which are less surely assigned, HSE06 gave a value for 7, and was 0.54 eV off on average (8% of the insulator's calculated gap), mostly too low. That missed our marks, but beat predicting no change between like cases. Against 36 measured valence offsets at insulators, HSE06 was 0.73 eV off on average (36% of their size), mostly too low. That missed our marks, but beat predicting no change between like cases. HSE06's isotropic hyperfine couplings were a median of 22% from 9 measured ones. That missed our marks, but beat predicting no change between like cases. A 4×4 k-mesh moved r²SCAN's formation energies of seven defects by up to 0.03 eV (about 1%) in a stack on Si that is 12 Å wide, and a Si vacancy's by 0.18 eV (about 5%) in one of 11 Å. The search for forms had one round unless the method says two, and it can miss a lower one, above all in a glass. After one round, a harder search put some charge over 0.1 eV lower in r²SCAN in 18 of 70 random defects, by 0.55 eV on average (19% of those formation energies) and up to 1.3. After two, a third round did so in 8 of 50 others, by 0.47 eV on average (23% of those formation energies) and up to 1.0. A state with fewer than two unpaired electrons had our DFT code's light search for lower electronic states, and its standard one lowered none of 180 such states. In 139 defects, VASP's r²SCAN levels on the same structures differed by 0.02 eV on average (0.8% of the first layer's HSE06 gap). In 73 cases drawn at random, a wider search from another seed found a passivated form over 0.1 eV lower in r²SCAN for 21, by up to 3.44 eV (74% of its binding energy). In 69 cases, VASP's r²SCAN binding energy on the same structures differed by 0.03 eV on average (0.5%).", "notes": ["The passivated site is the clean stack's own, which was built round this H.", "In each charge the search preferred forms in which the passivant stays as a cap on that atom. One with other bonds can be lower.", "The lone interstitial: In HSE06's charge +1 it brings the new bonds Si57–H232 and Si65–H232. In HSE06's charge −1 it brings the new bond Si65–H232.", "Bare: At a level outside the gap of Si₀.₇₅Ge₀.₂₅, one of the two charges would in time give its carrier to those bands. It stays at the defect here, since this thin cell's gap is wider or its own atoms hold it.", "With the passivant: No other charge was run, as no form had an orbital at the defect that could take one in that range. This cell can't show a shallow level."], "conventions": "Edges, levels and orbitals count from each functional's own valence edge of Si₀.₇₅Ge₀.₂₅, where that layer comes nearest to the bare defect, though a lone interstitial inside that layer counts from the edge at its own place. A built-in field makes that edge vary with depth, which moves any energy that changes the charge. A binding energy is what it takes to remove the passivant, and a reaction energy is negative where passivation gives energy off. An energy at an edge or at mid-gap has the Fermi level there in Si₀.₇₅Ge₀.₂₅, and each defect in its lowest held charge. Atoms keep their numbers in the clean stack, added ones follow those, and z runs across the layers. Each near atom is at its periodic image nearest the defect, so a bond may cross the cell's edge. An IAO charge is an atom's charge in our DFT code's intrinsic atomic orbitals.", "band_edges_eV": {"HSE06": {"Si₀.₇₅Ge₀.₂₅": {"valence": 0.0, "conduction": 0.9}, "amorphous SiO₂": {"valence": -3.87, "conduction": 3.61}}, "HISS": {"Si₀.₇₅Ge₀.₂₅": {"valence": 0.0, "conduction": 1.16}, "amorphous SiO₂": {"valence": -4.39, "conduction": 4.16}}, "TASK": {"Si₀.₇₅Ge₀.₂₅": {"valence": 0.0, "conduction": 0.82}, "amorphous SiO₂": {"valence": -3.63, "conduction": 4.87}}, "r²SCAN": {"Si₀.₇₅Ge₀.₂₅": {"valence": 0.0, "conduction": 0.55}, "amorphous SiO₂": {"valence": -3.26, "conduction": 3.1}}, "G₀W₀ from HSE06, in the bulk crystal, on HSE06's scale, with no like correction to the defect's levels": {"known_error": "G₀W₀'s edges aren't shown to be better than the hybrids'. It has no vertex terms or vibrations, its gap of Si is 1.41 eV, or 26% over the 1.12 measured at room temperature, and a start from r²SCAN made seven crystals' gaps 6 to 15% narrower.", "Si₀.₇₅Ge₀.₂₅": {"valence": -0.55, "conduction": 0.61}}}, "binding_energy_eV": {"against a free H atom": {"with both in charge 0": {"HSE06": 3.35, "HISS": 3.42, "r²SCAN": 3.37}, "at the valence edge": {"HSE06": 3.35, "HISS": 3.4, "r²SCAN": 3.37}, "at mid-gap": {"HSE06": 3.35, "HISS": 3.42, "r²SCAN": 3.37}, "at the conduction edge": {"HSE06": 3.31, "HISS": 3.42, "r²SCAN": 3.37}}, "against interstitial H, as found at one place 9.5 Å into the Si₀.₇₅Ge₀.₂₅": {"at the valence edge, where HSE06 gives that the charge +1": {"HSE06": 2.19, "r²SCAN": 2.3}, "at mid-gap, where HSE06 gives that the charge +1": {"HSE06": 2.63, "r²SCAN": 2.58}, "at the conduction edge, where HSE06 gives that the charge −1": {"HSE06": 2.2, "r²SCAN": 2.31}}}, "reaction_energy_at_mid-gap_eV": {"exchanging atoms with H₂ molecules": {"HSE06": -1.08, "HISS": -1.16, "r²SCAN": -1.03}}, "effect on the gap of Si₀.₇₅Ge₀.₂₅": {"bare, it has a deep level in the gap; with the passivant, it is neutral across the gap": ["HSE06", "HISS"], "bare, it is neutral across the gap; with the passivant, it is neutral across the gap": ["r²SCAN"]}, "lowest_held_charges_as_the_Fermi_level_rises_through_that_gap": {"bare": {"HSE06": ["0", "−1"], "HISS": ["+1", "0"], "TASK": ["0", "−1"], "r²SCAN": ["0"]}, "passivated": {"HSE06": ["0"], "HISS": ["0"], "r²SCAN": ["0"]}}, "charge_transition_levels_eV": {"bare": {"+1/0": {"HSE06": -0.04, "HISS": 0.02, "TASK": -0.26, "r²SCAN": -0.23}, "0/−1": {"HSE06": 0.85, "HISS": 1.17, "TASK": 0.77, "r²SCAN": 0.62}}, "passivated": "No deep level was found."}, "agreement_of_the_functionals": {"spread_of_the_binding_energy_at_mid-gap": "0.07 eV, or 2% of HSE06's binding energy", "all_give_the_reaction_with_the_elements_one_sign": true, "all_give_one_effect_on_the_gap": false}, "bare_at_mid-gap_in_HSE06": [{"charge": "0", "net_spin_moment_mu_B": 1, "atoms": [{"atom": "Si8", "bonds_angstrom": {"Si19": 2.323, "Si4": 2.329, "Si9": 2.335}, "bond_angles_degrees": [109.1, 110.1, 116.6], "iao_charge": -0.09, "iao_charge_in_the_clean_stack": 0.01}], "largest_move_of_a_host_atom_angstrom": {"within 5 Å": 0.05, "beyond": 0.05}, "hirshfeld_spins": {"Si8": 0.55}, "hyperfine_couplings_MHz": [{"atom": "Si8", "isotope": "Si-29", "isotropic": -291.6, "principal_values": [-430.7, -222.7, -221.3]}, {"atom": "Si13", "isotope": "Si-29", "isotropic": -31.0, "principal_values": [-39.4, -27.5, -26.1]}, {"atom": "Ge17", "isotope": "Ge-73", "isotropic": -17.1, "principal_values": [-21.1, -15.4, -14.9]}, {"atom": "Si19", "isotope": "Si-29", "isotropic": 11.1, "principal_values": [9.9, 10.3, 13.0]}], "localised_orbitals": [{"eV": -0.23, "spin": "up", "filling": 1.0, "share_on_the_near_atoms": 0.58, "largest_shares": {"Si8": 0.28, "Ge35": 0.04}}, {"eV": 1.17, "spin": "down", "filling": 0.0, "share_on_the_near_atoms": 0.67, "largest_shares": {"Si8": 0.34}}], "included_correction_for_periodic_images_eV": 0.0}], "passivated_in_HSE06": [{"charge": "0", "net_spin_moment_mu_B": 0, "atoms": [{"atom": "Si8", "bonds_angstrom": {"H124": 1.479, "Si4": 2.34, "Si9": 2.349, "Si19": 2.35}, "bond_angles_degrees": [107.4, 107.6, 107.7, 108.6, 109.6, 115.6], "iao_charge": 0.01, "iao_charge_in_the_clean_stack": 0.01}, {"atom": "H124", "bonds_angstrom": {"Si8": 1.479}, "iao_charge": -0.04, "iao_charge_in_the_clean_stack": -0.04}], "distances_across_the_defect_angstrom": {"Si8–H124": 1.48}, "largest_move_of_a_host_atom_angstrom": {"within 5 Å": 0.0, "beyond": 0.0}, "included_correction_for_periodic_images_eV": 0.0, "near_atoms_angstrom": {"Si8": [-0.48, -0.01, 0.57], "H124": [0.48, 0.01, -0.57], "Si4": [-1.71, 1.98, 0.48], "Si19": [0.79, 0.02, 2.55], "Si9": [-1.74, -1.99, 0.51], "O192": [-1.96, -0.12, -2.28], "O200": [2.43, -1.74, -0.56], "O219": [2.43, 1.73, -0.62], "O169": [0.78, -1.85, -2.58], "O216": [-2.41, 2.14, -1.01], "O184": [-2.59, -2.21, -0.89], "O196": [0.68, 2.32, -2.58], "Si144": [1.68, -2.75, -1.57], "Si135": [1.72, 2.89, -1.49], "Si152": [-2.53, 1.39, -2.44], "O174": [0.7, -3.75, -0.77], "Si6": [3.42, 1.88, 0.71], "Si12": [3.5, -1.86, 0.69], "Si13": [-3.2, 1.96, 2.36]}}], "hydrogen's_vibrations_in_r²SCAN": {"charge": "0", "stretches_with_only_that_bond's_atoms_moving_per_cm": [{"bond": "Si8–H124", "length_angstrom": 1.48, "with_H": {"harmonic": 2244, "anharmonic_fundamental": 2180}, "with_D": {"harmonic": 1615, "anharmonic_fundamental": 1581}}], "harmonic_modes_of_its_H_with_all_other_atoms_held_per_cm": [614, 659, 2209], "their_zero_point_energy_eV": {"H": 0.216, "D": 0.153}}, "run_times": ["r²SCAN relaxation in our DFT code, 36 runs (230 to 232 atoms): 51 to 749 s each on 16 vCPUs (AMD EPYC, AMD EPYC 9755, Intel Xeon, Intel Xeon 6975P-C, Intel Xeon Platinum 8259CL).", "search of the defect's forms with the learned potential PET-MAD, 4 runs (230 to 232 atoms): 148 to 269 s each on 16 vCPUs (AMD EPYC, Intel Xeon).", "r²SCAN single point with a search for lower states in our DFT code, 10 runs (230 to 232 atoms): 135 to 270 s each on 16 vCPUs (AMD EPYC, Intel Xeon, Intel Xeon 6975P-C).", "r²SCAN rough single points on the proposed forms in our DFT code, 10 runs (230 to 232 atoms): 25 to 131 s each on 16 vCPUs (AMD EPYC, AMD EPYC 9755, Intel Xeon, Intel Xeon 6975P-C).", "HSE06 relaxation in our DFT code, 7 runs (231 to 232 atoms): 279 to 903 s each on 16 vCPUs (AMD EPYC, Intel Xeon).", "HSE06 single point with a search for lower states in our DFT code, 4 runs (230 to 231 atoms): 31 to 38 s each on one H200.", "HSE06 relaxation in our DFT code, 3 runs (230 atoms): 19 to 24 s each on one H200.", "HISS single point with a search for lower states in our DFT code, 4 runs (230 to 231 atoms): 48 to 65 s each on one H200.", "TASK single point with a search for lower states in our DFT code, 4 runs (230 to 231 atoms): 124 to 310 s each on 16 vCPUs (AMD EPYC, Intel Xeon).", "relaxations with a learned potential, and not DFT, 7 runs (231 to 232 atoms): 5 to 12 s each on one shared H100.", "HSE06 single point with a search for lower states in our DFT code, 4 runs (231 to 232 atoms): 608 to 1,230 s each on 32 vCPUs (AMD EPYC, AMD EPYC 9755, Intel Xeon).", "HISS single point with a search for lower states in our DFT code (231 atoms): 1,448 s on 32 vCPUs (AMD EPYC 9755).", "r²SCAN displacements of hydrogen in our DFT code (231 atoms): 420 s on 16 vCPUs (AMD EPYC)."]}